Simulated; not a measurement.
{"formula": "EuSe", "space_group": "Pm-3m", "property": "Bader charges", "method": {"name": "r²SCAN+rVV10, with Bader's analysis of the density", "program": "our DFT code", "known_error": "In our tests on over 100 crystals, our DFT code's and VASP's mean charges of an element differed by 0.01 e in the median, and by about 0.3 e at most, in perchlorates, where our DFT code's match a calculation with all the electrons."}, "notes": ["A Bader charge is not an oxidation state: in a salt it's usually smaller, and in an alloy it also counts how the atoms share the space.", "Our own script averages the atoms' charges, and gives any maximum of the density on a bond between two like atoms of a non-metal or metalloid to those atoms.", "Electrons between the atoms, as in an electride, count as an atom's unless the density has a maximum there.", "The remaining notes are on the crystal's structure and ground state.", "r²SCAN can make the volume of a compound of divalent Eu 5% too small."], "caution": "The crystal's structure or ground state is in some doubt; see the notes after the results.", "values": {"mean_charges_e": {"Eu": 1.39, "Se": -1.39}, "mean_basin_volumes_Å3": {"Eu": 20.3, "Se": 30.6}}, "structure": {"cell": {"a": 3.707}, "sites": [["Eu", "1a", 0, 0, 0], ["Se", "1b", 0.5, 0.5, 0.5]], "relaxed_in": "r²SCAN+rVV10", "starting_structure": "a calculated one from the Open Quantum Materials Database"}, "ground_state": {"method": "r²SCAN+rVV10", "program": "our DFT code", "energy_above_hull_meV_per_atom": 287, "magnetic_order": "ferromagnetic"}, "notes_on_the_results": {"notes": ["The remaining notes are on the crystal's structure and ground state.", "The crystal lies 287 meV per atom above another structure of this formula, a measured one (COD 9008634) in space group Fm-3m.", "r²SCAN puts europium's filled 4f states too high, which often closes a gap, and then makes its magnetic order unreliable. In that functional the crystal's electrons nearly fill whole bands, so the real one may well be a semiconductor.", "r²SCAN+rVV10 can choose the wrong magnetic order in a metal."]}, "run_times": {"this_property": ["Our DFT code, r²SCAN+rVV10 single point with Bader charges (2 atoms, 6,912 k-points, spin-polarised): 23 s on 4 vCPUs (AMD EPYC)."]}}